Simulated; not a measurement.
{"title": "the first reaction of F₂ near the Si–Si back bond of (*Si)₂(*SiH)SiH, on Si(100)-(2×1), with one H on each dimer atom (doped with P)", "sort": "an etchant's first reaction at a bond", "process": "chemical etching, by neutral molecules or atoms in a vacuum, with no ions, light or solvent", "equation": "the surface + F₂(g) → F (on a further Si45) + F (on its neighbour Si48), with none of the surface's bonds parted", "notation": "A star marks an atom that is bound to the rest of the solid, a dot a dangling bond, and (g) one molecule or atom in the gas.", "surface": "Si(100)-(2×1), with one H on each dimer atom. P took the place of one Si atom below the surface, two bonds from the reacting atom. The cell is neutral.", "molecules": ["F₂, fluorine"], "method": {"slab": "The slab was cut from the bulk crystal, with 7 atomic layers and an H-capped back. The lowest 2 layers and their H are held. For this record DFT relaxed all but the 32 held atoms of the slab's 80 (Si₅₅PH₂₄), in a periodic cell of 10.87 by 10.87 Å at 90° (1.18 nm²) that is 25 Å high. The cell's sides and the held atoms' places were set beforehand, with our DFT code, another plane-wave PAW code.", "dft": "Plane-wave PAW DFT in VASP 6.6.1, with a cutoff of 500 eV, a 2×2 mesh of k-points shifted from Γ by 0.5 and 0.5 of a step, Gaussian smearing of 0.01 eV and a dipole correction. Each gas is one molecule in a box, at the same cutoff. The PAW datasets are VASP's F_GW_new, H_GW, P_h and Si, whose projectors are applied in real space on slabs. Structures were converged on r²SCAN+rVV10's own forces, to 0.03 eV/Å unless a doubt says otherwise, by our optimiser, in which a learned potential only chooses the next point. Each energy is then a single point from a fresh start, with its total moment held at a whole number. Where a closed shell on a slab had orbitals that polarise easily, or a narrow gap, a start with opposed moments was tried too, and a triplet if that won, if the gap was narrow or, in r²SCAN+rVV10, if one atom had filled and empty levels close together. A molecule with a small gap was tried at other total moments. Other methods began from r²SCAN+rVV10's moments, and on a slab kept an open shell's total. The lowest state is given, and that search can miss a lower one. The values in HSE06-D3(BJ), rev-vdW-DF2 and RPBE are such single points on r²SCAN+rVV10's structures, and not those methods' own minima or saddles. RPBE has no dispersion term, so can put a state that dispersion binds, as it does a large adsorbed molecule, far too high. Short launches in RPBE start each run, seed its spins, and print the charges of r²SCAN+rVV10's orbitals, which they then hold still. Their energies and forces, of which VASP can warn, aren't used. HSE06's exact exchange is on VASP's coarser grid (PRECFOCK = Fast), which by an estimate puts about 1% of such cases off by 0.02 to 0.05 eV, or over 10% of a small value.", "search": "Paths were searched with the potential PET-MAD (PET-MAD-S 1.6, learned from r²SCAN without spin), with D3(BJ) added. From 5 choices of reacting atoms it relaxed 80 poses with the bonds half made, tried to climb from 16 of them to saddles, and drove the bonds from 10 other starts, and found 10 paths, repeats included. The choices were of these sorts: end on; side on. One of the lowest paths was then tried in DFT. A lower path, or another reaction altogether, may exist. Any barrier between the gas and the path's start wasn't searched for in DFT. Beside those counts, a second search from 40 new starts, with another learned potential, offered DFT no further path. Paths that begin after some other reaction were refused.", "zero_point_terms": "They are harmonic, from the vibrations of 12 atoms at and around the reacting bonds, with all the others held. DFT's are from central differences of 0.03 Å, which soften the turning of an X–H, so that a free H₂'s or HF's reads up to about 200i cm⁻¹. "}, "known_errors": ["Where 17 saddles from the same search were set against experiments, mostly for small molecules on silicon and metals, r²SCAN+rVV10's energy from the gas was off by 0.38 eV on average (70% of their mean size), and too low in 16. Against seven measured activation energies of eliminations from silanes, halodisilanes and germanes in the gas, r²SCAN+rVV10 with zero-point terms was off by 0.18 eV on average (8%), and missed our mark on the changes between like reactions (0.28 eV off, or about 100% of their mean size). On those molecules ωB97M-V (7%) and CCSD(T) (5%) met our marks. The highest step of one atom's removal didn't predict the measured activation energies of eight whole etches of Si and SiO₂, and missed our mark. Three of those, all by halogens or their atoms, had a stage for which no path to a stable product was found, and the other five were off by 0.8 eV on average (about 80%). These checks, and any counts of repeated searches, are from calculations in our DFT code, another code. The quickest 26 of 28 steps that were searched afresh in both codes had the same sort of outcome, though in one a search found only a part of the path. Their r²SCAN+rVV10 barriers and other energies differed by a mean 0.018 eV (under 2%), and by at most 0.05 eV but for two reaction energies (0.13 and 0.28 eV), whose searches probably found different products. The other 2 weren't compared.", "In a random 44 steps with a whole barrier, a harder search from another seed moved that by a mean 0.04 eV (3%), and lowered no highest saddle by over 0.05 eV, but in two it found only a barrier 0.3 or 0.5 eV (5 or 48%) higher. Of eight with a partial or stray path, it lowered one by 1.05 eV (75% of those barriers' mean). Of 11 with no barrier, it gave a saddle in one. ", "Energies are electronic ones, extrapolated to no smearing, with no zero-point, thermal or entropy terms and no spin–orbit coupling. They hold for this slab and coverage, and the slab's size wasn't varied for this case.", "Only this bond was searched, so the etchant may react more easily at another. ", "One dopant atom in so small a slab is very heavy doping (about 2% of its Si atoms), with no depletion layer. Where its carrier leaves the band for the reacting site, the k-mesh is coarse: in our DFT code a finer one lowered two such barriers on B-doped Si by 0.09 eV (6%). "], "doubts": ["This is the flat monohydride, whereas a wafer that was last cleaned in HF is rougher and richer in H.", "Some of these results are doubtful; see the notes after them."], "reacting_bonds": {"mechanism_searched": "A search for the cleavage of just this bond found no path from the whole etchant and surface. So this one asked only for one F–F bond's parting beside it, and the equation tells what followed.", "how_the_search_began": "side on", "bonds_to_break": ["F81–F82"], "pairs_that_the_search_drew_together": ["Si49–F81", "Si48–F82"], "bonds_free_to_break_or_stay": ["Si49–Si48"]}, "outcome": "No barrier was found along this path. DFT followed it downhill to the reacted state. It starts 1.07 eV below the reactants apart, with the gas's nearest atom 2.3 Å from one of the surface's.", "values": [{"quantity": "barrier from the path's start to its end", "definition": "No saddle was found, in r²SCAN+rVV10. The other methods didn't test that.", "eV": {"r²SCAN+rVV10": 0.0}}, {"quantity": "reaction energy", "definition": "The energy of the path's end less that of the reactants apart. It's negative where the step releases energy. The product is the minimum in which this path ends, and may not be the lowest.", "eV": {"r²SCAN+rVV10": -5.35, "HSE06-D3(BJ)": -4.88, "rev-vdW-DF2": -5.23, "RPBE": -4.57}, "agreement": "The slab's 3 methods with dispersion agree on the sign, and span 0.47 eV, or 9% of r²SCAN+rVV10's value. RPBE, without dispersion, has the same sign as r²SCAN+rVV10.", "zero_point_term_to_add_eV": {"r²SCAN+rVV10": 0.02}}], "notes": ["HSE06-D3(BJ)'s values, and any that build on them, are less sure for the surface before the step and the path's end, where r²SCAN+rVV10's gap is under 0.3 eV, since exact exchange on so few k-points can open a false gap."], "states": {"about": "All of these are r²SCAN+rVV10's, unless a key names another method. An atom's number is its place in the cell, and a bonded neighbour is any atom within about 1.3 times the sum of the covalent radii, which at a saddle can be a mere contact. Energies count from the surface before the step, with any arriving gas far away. Stiff vibrations are the harmonic ones above 1300 cm⁻¹, of the atoms around the reacting bonds alone. An atom's moment is that within its Voronoi cell. A slab's gap and edges are those of the whole thin slab at its k-points, surface states and underside included, so they aren't the material's own. Those points omit Γ, so they can overstate even the slab's gap, and serve only to compare states. Where a molecule has no bound empty level, its LUMO is a state of its box. The dipole is the whole cell's, and is positive where its positive end is on top. Bader's charges are left out where their basins were doubtful, and on a slab with covalent bonds between like atoms, where their signs can mislead. Hirshfeld's are on another scale, and are usually several times smaller. ", "in_order": [{"state": "the surface before the step", "is": "a minimum", "lengths_Å": {"Si49–Si48": 2.34}, "stiff_vibrations_per_cm": [2151, 2155, 2162], "bonded_neighbours_Å": {"Si48": "Si36 2.34, Si49 2.34, Si56 2.35, Si33 2.37", "Si49": "H73 1.49, Si48 2.34, Si41 2.35, Si52 2.39"}, "hirshfeld_charges_e": {"Si48": -0.01, "Si49": 0.07}, "moments_muB": {"cell": 1.0}, "gap_eV": {"r²SCAN+rVV10": 0.0, "HSE06-D3(BJ)": 0.0}, "dipole_e_Å": 0.07}, {"state": "the arriving gas", "is": "a molecule of F₂", "lengths_Å": {"F81–F82": 1.4}, "bonded_neighbours_Å": {"F81": "F82 1.40", "F82": "F81 1.40"}, "hirshfeld_charges_e": {"F81": 0.0, "F82": 0.0}, "homo_lumo_gap_eV": {"r²SCAN+rVV10": 4.66, "HSE06-D3(BJ)": 7.13}}, {"state": "the path's start", "is": "no minimum, but the point from which DFT's free relaxation began, as the potential's search placed it", "energy_eV": -1.07, "lengths_Å": {"F81–F82": 1.96, "Si49–F81": 4.02, "Si48–F82": 5.27, "Si49–Si48": 2.35}}, {"state": "the path's end", "is": "a minimum", "energy_eV": -5.35, "lengths_Å": {"F81–F82": 2.38, "Si49–F81": 3.34, "Si48–F82": 1.71, "Si49–Si48": 2.38}, "stiff_vibrations_per_cm": [2150, 2162, 2167], "bonded_neighbours_Å": {"Si48": "F82 1.71, Si56 2.37, Si49 2.38, Si33 2.43, Si36 2.61", "Si49": "H73 1.49, Si41 2.38, Si48 2.38, Si52 2.41", "F81": "Si45 1.72", "F82": "Si48 1.71"}, "hirshfeld_charges_e": {"Si48": 0.09, "Si49": 0.07, "F81": -0.18, "F82": -0.19}, "moments_muB": {"cell": 1.0, "Si36": 0.18, "Si38": 0.15}, "gap_eV": {"r²SCAN+rVV10": 0.07, "HSE06-D3(BJ)": 0.3}, "dipole_e_Å": -0.22, "other_bonds_since_the_reactants": "Si45–F81 formed"}]}, "structures": {"about": "Positions in Å of the reacting groups and the atoms that hold them, with the vacuum along +z. The minima and saddles are r²SCAN+rVV10's. The slab is periodic in its plane, so two bonded atoms may be printed a cell apart.", "the path's start": "Si33 0.00 5.43 12.51; Si36 2.72 2.73 12.27; Si41 4.16 6.68 13.70; Si45 -1.42 6.87 13.76; Si48 1.43 4.00 13.76; Si49 3.19 4.95 15.00; Si52 4.90 3.25 14.94; Si56 0.50 2.22 15.00; H73 2.81 5.44 16.36; F81 0.68 6.42 17.78; F82 1.25 4.95 18.94", "the path's end": "Si33 0.00 5.43 12.42; Si36 2.62 2.79 12.35; Si41 4.15 6.67 13.67; Si45 -1.12 6.87 14.04; Si48 1.12 4.04 14.07; Si49 3.16 4.91 14.93; Si52 4.92 3.26 14.89; Si56 0.61 1.93 15.03; H73 3.07 5.45 16.33; F81 0.30 6.63 14.97; F82 -0.23 4.32 15.09"}, "notes_on_the_results": {"doubts": ["In the surface before the step the slab has no gap over its k-points, as where a carrier spreads through it, so its total moment is only the one that was imposed. "]}, "run_times": ["r²SCAN+rVV10 relaxation in VASP, with the learned potential PET-MAD choosing the steps (80 atoms): 1,114 s on 16 vCPUs (AMD EPYC).", "r²SCAN+rVV10 single point in VASP, after a rough start in RPBE, 8 runs (80 to 82 atoms): 299 to 5,223 s each on 32 vCPUs (AMD EPYC).", "search for the step's paths with the learned potential PET-MAD and D3(BJ), 2 runs (82 atoms): 519 to 4,322 s each on 16 vCPUs (AMD EPYC).", "starts for a second search with the learned potential PET-MAD and D3(BJ), 2 runs (82 atoms): 138 to 202 s each on 8 vCPUs (AMD EPYC, Intel Xeon).", "searches for saddles and their ends with a learned potential, and not DFT, 2 runs (82 atoms): 43 to 194 s each on one shared H100.", "search for the lowest product with the learned potential PET-MAD and D3(BJ) (82 atoms): 129 s on 16 vCPUs (Intel Xeon).", "r²SCAN+rVV10 relaxation in VASP, with the learned potential PET-MAD choosing the steps, 5 runs (80 to 82 atoms): 366 to 1,085 s each on 32 vCPUs (AMD EPYC, Intel Xeon).", "r²SCAN+rVV10 relaxation of a molecule in VASP, with the learned potential PET-MAD choosing the steps (2 atoms): 123 s on 8 vCPUs (AMD EPYC).", "r²SCAN+rVV10 single point of a molecule in VASP, after a rough start in RPBE (2 atoms): 95 s on 8 vCPUs (AMD EPYC).", "rev-vdW-DF2 single point of a molecule in VASP, after a rough start in RPBE (2 atoms): 82 s on 8 vCPUs (AMD EPYC).", "RPBE single point of a molecule in VASP, after a rough start in RPBE (2 atoms): 48 s on 8 vCPUs (AMD EPYC).", "HSE06-D3(BJ) single point of a molecule in VASP, after a rough start in RPBE (2 atoms): 30 s on 8 vCPUs (AMD EPYC).", "rev-vdW-DF2 single point in VASP, after a rough start in RPBE, 5 runs (80 to 82 atoms): 332 to 633 s each on 16 vCPUs (AMD EPYC, Intel Xeon).", "RPBE single point in VASP, after a rough start in RPBE, 5 runs (80 to 82 atoms): 244 to 367 s each on 16 vCPUs (AMD EPYC).", "HSE06-D3(BJ) single point in VASP, after a rough start in RPBE, 5 runs (80 to 82 atoms): 748 to 1,783 s each on 32 vCPUs (AMD EPYC).", "r²SCAN+rVV10 force constants by finite differences in VASP, 4 runs (80 to 82 atoms): 5,350 to 11,253 s each on 32 vCPUs (AMD EPYC, Intel Xeon).", "r²SCAN+rVV10 force constants by finite differences in VASP (2 atoms): 323 s on 8 vCPUs (AMD EPYC).", "r²SCAN+rVV10 search for saddles and their ends in VASP, with the learned potential PET-MAD choosing the steps (82 atoms): 14,972 s on 32 vCPUs (AMD EPYC).", "search for open lines to the bond with the learned potential PET-MAD and D3(BJ) (82 atoms): 481 s on 16 vCPUs (AMD EPYC).", "search for an intact product with the learned potential PET-MAD and D3(BJ) (82 atoms): 375 s on 16 vCPUs (AMD EPYC)."]}